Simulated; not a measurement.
{"formula": "Lu2Mo3O12", "space_group": "Pbcn", "property": "point defect", "of": {"defect": "Mg on Lu's site"}, "method": {"name": "HSE06 supercell at one k-point, with the atoms held where r²SCAN left them after a search in PBEsol, and corrected for its size", "program": "VASP 6.6.1, with our DFT code for the band gap and the permittivities, and pydefect 0.10.1 for the correction", "known_error": "Only two deep acceptors' levels were checked, which were 0.06 and 0.13 eV deeper than measured; it binds localised holes less deeply than our study in r²SCAN, by up to 2 eV in the widest gaps."}, "notes": ["Charges from +3 to −1 were calculated, in a supercell of 68 atoms whose images lie 9.9 Å apart. There, at one mean-value k-point, away from Γ, VASP relaxed 18 defect structures with PBEsol, and then, with r²SCAN, the best at each charge that the defect held. A relaxation stops, often at its first step in the second functional, once it is predicted to gain under 4 meV more in the first or 8 meV in the second, and that gain is counted. One that runs out of steps may have up to 50 meV left. The size correction (after Kumagai and Oba) uses a static permittivity of 6.7 to 7.3 by axis.", "This Mg has no valence electron left to give once the defect's charge is −1, so at +1 the further holes are on the host's atoms. Only the nearest neighbours are listed, so longer bonds may be left out.", "In such a compound of Mo, HSE06's gap may be too wide as well as too narrow, and the levels' depths err with it.", "The remaining notes are on the crystal's structure and ground state.", "In a wide-gap oxide of Ti, V, Nb, Ta, Mo or W, the gap in r²SCAN is typically 0 to 15% below the measured edge of absorption, by our tests."], "caution": "Some of these results are doubtful; see the notes after them.", "structure": {"cell": {"a": 13.753, "b": 9.877, "c": 9.982}, "sites": [["Lu", "8d", 0.1183, 0.2492, 0.0338], ["Mo", "4c", 0, 0.974, 0.25], ["Mo", "8d", 0.1439, 0.3939, 0.383], ["O", "8d", 0.0312, 0.3221, 0.4268], ["O", "8d", 0.0602, 0.1286, 0.8682], ["O", "8d", 0.0858, 0.0778, 0.1684], ["O", "8d", 0.1399, 0.4298, 0.9102], ["O", "8d", 0.1668, 0.3616, 0.2122], ["O", "8d", 0.2364, 0.3216, 0.4826]], "relaxed_in": "r²SCAN", "starting_structure": "a calculated one from the Materials Project"}, "values": {"host_band_gap_eV": 5.49, "stable_charges": [1, -1], "transition_levels": [{"charges": "+1/-1", "above_valence_band_eV": 1.16, "below_conduction_band_eV": 4.33}]}, "ground_state": {"method": "r²SCAN", "program": "our DFT code", "energy_above_hull_meV_per_atom": 0, "magnetic_order": "none"}, "notes_on_the_results": {"notes": ["VASP then ran HSE06 on four of the defect's structures and on the perfect cell, with the atoms held. Those are the states that were stable in r²SCAN or might become so, and the hybrid hasn't tested any other charge. The valence-band top is the perfect cell's highest level, moved by r²SCAN's step from its k-point to the true top, and the gap of 5.5 eV is HSE06's by our DFT code.", "As the Fermi level rises through the gap, the defect's charge goes from +1 to −1. (+1/−1) lies 1.16 eV above the valence-band top and 4.33 eV below the conduction-band bottom. It takes more than one electron at once (negative U), and there the charge 0 lies 0.26 eV higher.", "Counting from the valence-band top, the study from r²SCAN's energies, in the same gap, has (+1/0) unsettled at 0.66 eV; (0/−1) at 1.49 eV. That study's energy at a charge of 0 isn't plain r²SCAN's, whose self-interaction tends to spread a carrier. The trapped hole's energy is taken from its orbital, as calculated in the same structure without that carrier.", "At a charge of −1, it has 6 O at 2.09 to 2.12 Å, where Lu had 6 O at 2.18 to 2.21 Å. At a charge of +1, it has 6 O at 1.98 to 2.28 Å, where Lu had 6 O at 2.18 to 2.21 Å, and lies 0.5 Å off the site, and 3 O atoms have moved 0.7 to 0.9 Å off their sites, and two O have formed a bond of 1.49 Å.", "At a charge of +1, HSE06 leaves a force of 1.9 eV/Å, net of any in the perfect cell, on an atom, so that state might gain up to some tenths of an eV by relaxing. With self-interaction taken out, the study in r²SCAN traps a hole 1.49 eV from the valence-band top, at a charge of 0. Methods can differ by half an eV or more on such a carrier, even on one structure."]}, "run_times": {"this_property": ["Our DFT code, r²SCAN single point (68 atoms, 8 k-points): 43 s on 4 vCPUs (Intel Xeon 6975P-C).", "Our DFT code, HSE06 single point with band energies (68 atoms, 4 k-points, bands at 4 k-points): 17 min on 32 vCPUs (AMD EPYC).", "Our DFT code, r²SCAN single point with band energies (68 atoms, 3×3×3 k-mesh, bands at 4 k-points): 2.1 min on 4 vCPUs (Intel Xeon Platinum 8259CL).", "Our DFT code, r²SCAN DFPT Γ-point phonons, permittivity and Born charges with their ground state (68 atoms, 8 k-points, further k-points of its own for the field's response): 8.0 min on 16 vCPUs (AMD EPYC).", "pydefect, finite-size charge corrections, 31 runs: 2 to 4 s each on 4 vCPUs, summing to 75 s.", "Its runs, timed or not, include those on the perfect crystal, and the semilocal search for the defect's structures."]}}